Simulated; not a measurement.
{"material": "amorphous Ga₂O₃", "defect": "In in place of Ga", "method": "These results are calculated by density functional theory, in the hybrid HSE06 unless a key names another functional. The film is modelled by 6 periodic cells, with no surface, which were chosen from 8 for a low energy and a wide gap. First the learned potential PET-MAD-S 1.6 quenched them from the melt at about 50 K/ps, with springs to keep hot anions from pairing. r²SCAN then aged each by keeping whichever of over 100 local disturbances lowered it, and r²SCAN+rVV10 relaxed it to zero stress. Plain r²SCAN then relaxed its atoms once more. Each site is a random Ga atom of a cell. The film only relaxes about the defect, and isn't melted or annealed with it, so an impurity that was there during growth may be bonded otherwise. Our plane-wave PAW DFT code relaxed each charge at fixed volume and spin, first in r²SCAN (500 eV) from distorted starts and from the neighbouring charges' structures, and then in HSE06 (450 eV) from the best of those, at the k-point (¼, ¼, ¼), with Γ too for the band edges. Spin–orbit coupling and zero-point motion are left out. Charged cells have Kumagai and Oba's correction, and vertical levels that of Gake et al., both in our own code, with the film's dielectric constants from perturbation theory in r²SCAN, at Γ in one to three of its cells.", "known_error": "In our tests, mostly on vacancies, H and main-group guests in oxides and nitrides, a site's thermodynamic level in HSE06 moved by 0.05 eV in VASP at the same structures (root mean square), by 0.2 in a cell four times as large, and by 0.2 with 60% more starts, which moved a mean of six sites by 0.1. Most hardly moved, and a few by 1 eV or more. Those starts moved HSE06's vertical levels by 0.4 eV, and formation energies in both HSE06 and r²SCAN by 0.2, apart from two sites in Si₃N₄. Where we compared them, HSE06's gaps of such cells lay from about 1.5 eV under measured ones (SiO₂ and AlN) to about 1 over (Nb₂O₅), so whether a level near an edge is in a real film's gap isn't settled.", "check_against_measurements": "In HSE06, eleven vertical levels in amorphous oxides were 0.9 eV from measured absorption, photoemission and detrapping energies (root mean square), which misses our bar of 0.6, though an absorption also has the attraction that these leave out. The error in a change was 1.2 eV, against 2.1 for predicting none. HSE06's thermodynamic levels in two silicate glasses failed against redox potentials in melts: under 80% of pairs were in order, and changes were worse than predicting none. A melt compensates each charge and these cells don't, and the errors follow the defect's charge, by about 1 eV for each unit.", "definitions": "A level is the Fermi level at which two relaxed charges are equal in energy, whatever barrier lies between them. A vertical level keeps the atoms of its first charge, and has no attraction between electron and hole. Each method's edges are its own highest filled and lowest empty levels of the same cell with nothing added. They can be tail states, and they and the film's own traps can lie on the miscoordinated atoms that a fast quench leaves. U is the level at which a charge gains an electron less that at which it loses one. It is given only at sites where every carrier is on or beside the defect, and the spin on the In changes in both steps with no bond between anions made or broken, so its mean needn't be the difference of the mean levels. A carrier counts as spread if under about half of it lies in a sphere of 15 atoms' volume. So small a cell can't hold a shallow, hydrogen-like state. A state with no unpaired electron is spin-restricted. Each method has its own state of each charge, which is the lowest that it found, except that one with a spread carrier has to be 0.7 eV lower to count, and one with a carrier trapped elsewhere 0.5 eV. Charges that weren't tried can be lower, as the film itself can trap further carriers. A bond is any contact within 0.45 Å of the covalent radii's sum that no third atom bridges at over 80°. Formation energies have the Fermi level at the method's own valence edge, and exchange atoms with tetragonal In and α-Ga. They leave out what the glass itself gained, where undoing the defect shows a gain. If the In held all the change, its formal valence would be the charge plus 3.", "charges_tried": ["+1", "0", "−1", "−2"], "sites": 6, "levels": [{"charges": "+1/0", "above_valence_edge_in_hse06_ev": {"mean": 0.66, "standard_deviation": 0.3, "sites": 6}, "below_conduction_edge_in_hse06_ev": {"mean": 3.09, "standard_deviation": 0.34, "sites": 6}, "above_valence_edge_by_site_in_hse06_ev": [0.33, 0.57, 0.4, 0.76, 1.16, 0.76], "above_valence_edge_where_all_carriers_are_on_or_beside_the_defect_in_hse06_ev": {"mean": 0.43, "standard_deviation": 0.12, "sites": 3}, "above_valence_edge_in_r2scan_ev": {"mean": -0.04, "standard_deviation": 0.3, "sites": 6}, "notes_on_hse06": ["At 3 of the 6 sites the spin changes on the atoms beside the In, and hardly on the In itself.", "At 3 of the 6 sites a carrier lies mainly on the film's atoms beyond the defect's first neighbours at charge +1, in a trap that the film has anyway or that the defect made."]}, {"charges": "0/−1", "above_valence_edge_in_hse06_ev": {"mean": 4.79, "standard_deviation": 0.3, "sites": 3}, "below_conduction_edge_in_hse06_ev": {"mean": -1.07, "standard_deviation": 0.36, "sites": 3}, "above_valence_edge_by_site_in_hse06_ev": [null, null, 4.51, 5.11, null, 4.74], "above_valence_edge_in_r2scan_ev": {"mean": 3.65, "standard_deviation": 0.15, "sites": 2}, "notes_on_hse06": ["At 3 of the 6 sites there is no value, as a carrier is spread over the cell at charge −1.", "At 3 of the 6 sites it lies above the conduction edge, so charge −1 is at best metastable."]}, {"charges": "−1/−2", "above_valence_edge_in_hse06_ev": {"mean": 3.33, "standard_deviation": 0.13, "sites": 3}, "below_conduction_edge_in_hse06_ev": {"mean": 0.39, "standard_deviation": 0.18, "sites": 3}, "above_valence_edge_by_site_in_hse06_ev": [null, null, 3.23, 3.48, null, 3.28], "above_valence_edge_in_r2scan_ev": {"mean": 2.43, "standard_deviation": 0.03, "sites": 2}, "notes_on_hse06": ["At 3 of the 6 sites neither charge is the lowest anywhere in the gap.", "At 2 of the 6 sites there is no value, as a carrier is spread over the cell at charge −1.", "At 1 of the 6 sites there is no value, as a carrier is spread over the cell at charge −1 and −2."]}, {"charges": "0/−2", "above_valence_edge_in_hse06_ev": {"mean": 4.2, "standard_deviation": 0.27, "sites": 5}, "below_conduction_edge_in_hse06_ev": {"mean": -0.47, "standard_deviation": 0.29, "sites": 5}, "above_valence_edge_by_site_in_hse06_ev": [null, 4.25, 3.87, 4.3, 4.58, 4.01], "above_valence_edge_in_r2scan_ev": {"mean": 3.29, "standard_deviation": 0.26, "sites": 5}, "notes_on_hse06": ["At 5 of the 6 sites it lies above the conduction edge, so charge −2 is at best metastable.", "At 1 of the 6 sites there is no value, as a carrier is spread over the cell at charge −2."]}], "vertical_levels": [{"from_charge": "+1", "to_charge": "0", "above_valence_edge_in_hse06_ev": {"mean": 1.86, "standard_deviation": 0.17, "sites": 3}, "below_conduction_edge_in_hse06_ev": {"mean": 1.93, "standard_deviation": 0.24, "sites": 3}, "above_valence_edge_by_site_in_hse06_ev": [1.73, 2.06, 1.8, null, null, null], "notes_on_hse06": ["At 3 of the 6 sites there is no value, as a carrier lay away from the defect, the orbital nearest the gap wasn't the defect's, the changed state wasn't found on it, or a calculation failed. The mean leaves such sites out."]}, {"from_charge": "−1", "to_charge": "0", "above_valence_edge_in_hse06_ev": {"mean": 2.15, "standard_deviation": 0.4, "sites": 3}, "below_conduction_edge_in_hse06_ev": {"mean": 1.57, "standard_deviation": 0.44, "sites": 3}, "above_valence_edge_by_site_in_hse06_ev": [null, null, 1.98, 2.61, null, 1.86], "notes_on_hse06": ["At 3 of the 6 sites there is no value, as a carrier lay away from the defect, the orbital nearest the gap wasn't the defect's, the changed state wasn't found on it, or a calculation failed. The mean leaves such sites out."]}, {"from_charge": "−1", "to_charge": "−2", "above_valence_edge_in_hse06_ev": {"mean": 4.38, "standard_deviation": 0.06, "sites": 2}, "below_conduction_edge_in_hse06_ev": {"mean": -0.63, "standard_deviation": 0.12, "sites": 2}, "above_valence_edge_by_site_in_hse06_ev": [null, null, 4.34, null, null, 4.42], "notes_on_hse06": ["At 4 of the 6 sites there is no value, as a carrier lay away from the defect, the orbital nearest the gap wasn't the defect's, the changed state wasn't found on it, or a calculation failed. The mean leaves such sites out.", "At 2 of the 6 sites it lies within the conduction band."]}, {"from_charge": "−2", "to_charge": "−1", "above_valence_edge_in_hse06_ev": {"mean": 2.03, "standard_deviation": 0.15, "sites": 5}, "below_conduction_edge_in_hse06_ev": {"mean": 1.7, "standard_deviation": 0.18, "sites": 5}, "above_valence_edge_by_site_in_hse06_ev": [null, 1.91, 2.04, 2.27, 1.9, 2.02], "notes_on_hse06": ["At 1 of the 6 sites there is no value, as a carrier lay away from the defect, the orbital nearest the gap wasn't the defect's, the changed state wasn't found on it, or a calculation failed. The mean leaves such sites out."]}], "u_by_charge_in_hse06_ev": {"−1": {"mean": -1.46, "standard_deviation": 0.17, "sites": 3}}, "states_in_hse06": [{"charge": "+1", "sites_by_where_its_carriers_lie": {"on or beside the defect": 3, "some trapped elsewhere in the film": 3}, "sites_where_it_is_the_lowest_of_the_charges_tried_somewhere_in_the_gap": 6, "sites_by_unpaired_electrons": {"1": 6}, "sites_by_element_with_most_spin": {"O": 6}, "the_guests_spin_and_bonds_are_of": "the 3 of these sites with no carrier elsewhere", "spin_on_the_added_In_where_the_state_has_unpaired_electrons": {"mean": 0.0, "standard_deviation": 0.01, "sites": 3}, "bonds_of_the_added_In": {"O": {"mean_number": 5.3, "mean_length_angstrom": 2.13}}, "formation_energy_in_r2scan_ev": {"mean": 1.04, "standard_deviation": 0.39, "sites": 6}}, {"charge": "0", "sites_where_it_is_the_lowest_of_the_charges_tried_somewhere_in_the_gap": 6, "sites_by_unpaired_electrons": {"0": 6}, "bonds_of_the_added_In": {"O": {"mean_number": 5.2, "mean_length_angstrom": 2.12}}, "formation_energy_in_r2scan_ev": {"mean": 1.01, "standard_deviation": 0.2, "sites": 6}}, {"charge": "−1", "sites_by_where_its_carriers_lie": {"some spread over the cell": 3, "on or beside the defect": 3}, "sites_where_it_is_the_lowest_of_the_charges_tried_somewhere_in_the_gap": 0, "sites_by_unpaired_electrons": {"1": 3}, "sites_by_element_with_most_spin": {"In": 2, "Ga": 1}, "spin_on_the_added_In_where_the_state_has_unpaired_electrons": {"mean": 0.29, "standard_deviation": 0.12, "sites": 3}, "bonds_of_the_added_In": {"O": {"mean_number": 4.7, "mean_length_angstrom": 2.19}, "Ga": {"mean_number": 0.7, "mean_length_angstrom": 2.85}}, "formation_energy_in_r2scan_ev": {"mean": 4.63, "standard_deviation": 0.2, "sites": 2}}, {"charge": "−2", "sites_by_where_its_carriers_lie": {"on or beside the defect": 5, "some spread over the cell": 1}, "sites_where_it_is_the_lowest_of_the_charges_tried_somewhere_in_the_gap": 0, "sites_by_unpaired_electrons": {"0": 5}, "bonds_of_the_added_In": {"O": {"mean_number": 3.8, "mean_length_angstrom": 2.2}, "Ga": {"mean_number": 1.0, "mean_length_angstrom": 2.62}}, "formation_energy_in_r2scan_ev": {"mean": 7.55, "standard_deviation": 0.59, "sites": 5}}], "film": {"cells": 6, "atoms_in_a_cell": {"Ga": 42, "O": 63}, "atoms_of_all_its_cells_by_number_of_bonds_in_r2scan": {"Ga": {"4": 111, "5": 120, "6": 21}, "O": {"2": 10, "3": 322, "4": 46}}, "density_in_r2scan_rvv10_g_per_cm3": 5.35, "static_dielectric_constant_in_r2scan": 11.3, "electronic_dielectric_constant_in_r2scan": 3.55, "gap_in_hse06_ev": 3.75, "gap_in_r2scan_ev": 2.55, "cells_found_to_trap_one_hole_stably_with_nothing_added_in_hse06": "6 of 6", "level_of_that_hole_above_valence_edge_in_hse06_ev": {"mean": 0.84, "standard_deviation": 0.19, "sites": 6}, "cells_found_to_trap_one_electron_stably_with_nothing_added_in_hse06": "0 of 6"}, "run_times": ["a batch of r²SCAN relaxations in our DFT code, 104 runs (105 atoms): 14 to 768 s each on 16 vCPUs (AMD EPYC).", "a batch of r²SCAN single points in our DFT code, 6 runs (105 atoms): 9 to 13 s each on 16 vCPUs (AMD EPYC).", "a batch of HSE06 relaxations in our DFT code, 40 runs (105 atoms): 72 to 1,721 s each on 16 vCPUs (AMD EPYC).", "a batch of HSE06 single points in our DFT code, 12 runs (105 atoms): 29 to 495 s each on 16 vCPUs (AMD EPYC)."]}